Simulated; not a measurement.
{"formula": "K2SrPaSe4", "space_group": "P2/m", "property": "orbital make-up of the electronic states", "method": {"name": "r²SCAN+rVV10, with Löwdin's projections of the states", "program": "our DFT code", "known_error": "In our tests on 61 crystals, our DFT code and VASP agreed within 0.05 eV on a centre and 1 point on a share nine times in ten, but another choice of orbitals often changes a share by 10 to 60% of itself, and typically moves a centre by 0.1 eV, or by 0.3 for an early metal's d and 0.7 for a metal's p."}, "notes": ["Our DFT code projects the states on free atoms' orbitals, made orthogonal by Löwdin's method, and our own script averages over energy, so counts and shares are approximate.", "A shell's centre is the mean energy of the middle 80% of its filled states, over all its element's atoms, and its marks are the means around their 10% and 90% points. Its count includes its share of the bonds, so a formally empty shell has one too.", "Energies are from the valence-band top, and states are counted down to −12 eV, or −17 for K 3p, Pa 6d and Se 4p. A shell may have gaps between its marks, so its centre is a mean and needn't be a level. Weight in a distant band can pull a mark far out, and the centre too.", "In reality the 5f states of Pa are much changed by spin–orbit coupling and by correlation, which are left out, so their figures are only a rough guide.", "The shares of the highest filled and the lowest empty state are means over any states that are degenerate with them. Those within 0.3 eV can differ, since a flatter band nearby can outweigh that state.", "The rest of the states lies in shells that aren't named, such as most elements' outer s, or in no orbital, as between the atoms. Most metals' empty p shells aren't projected on, so their neighbours' counts and shares take in part of that weight.", "The empty d shell of Sr is projected on for the shares, and not for the counts.", "The d shells of Sr and Pa are wide enough to take in part of the neighbours' states, so their weight in the filled states can be too high.", "These states are calculated without spin–orbit coupling, which would split Se 4p.", "The remaining notes are on the crystal's structure and ground state.", "Few compounds of Pa have been made, so a missing competing phase is likelier than usual.", "A partly filled 5f shell has several states in r²SCAN, and a calculation can end in one that is up to 0.1 eV per atom above the lowest, with another gap and another ranking of the magnetic orders.", "r²SCAN puts the filled 5f levels of protactinium too high and the empty ones too low, so the real gap may be much wider than r²SCAN's.", "With spin–orbit coupling a gap in r²SCAN+rVV10 is usually too narrow, so it needn't be nearer the real one than the gap without.", "r²SCAN+rVV10 can choose the wrong magnetic order, or give one to a crystal that really has none."], "caution": "The crystal's structure or ground state is in some doubt; see the notes after the results.", "structure": {"cell": {"a": 7.577, "b": 4.361, "c": 7.93, "beta": 108.33}, "sites": [["K", "1a", 0, 0, 0], ["K", "1e", 0.5, 0.5, 0], ["Sr", "1f", 0, 0.5, 0.5], ["Pa", "1g", 0.5, 0, 0.5], ["Se", "2m", 0.2616, 0, 0.7143], ["Se", "2n", 0.28, 0.5, 0.2888]], "relaxed_in": "r²SCAN+rVV10", "starting_structure": "a calculated one from the Alexandria database"}, "values": {"filled_shells": {"K 3p": {"electrons_per_atom": 6.0, "centre_eV": -14.43, "lower_mark_eV": -14.8, "upper_mark_eV": -13.9}, "Pa 6d": {"electrons_per_atom": 2.4, "centre_eV": null, "lower_mark_eV": null, "upper_mark_eV": -2.6}, "Pa 5f": {"electrons_per_atom": 1.8, "centre_eV": -0.94, "lower_mark_eV": -2.7, "upper_mark_eV": 0.0}, "Se 4p": {"electrons_per_atom": 4.9, "centre_eV": -2.69, "lower_mark_eV": -3.8, "upper_mark_eV": -1.9}}, "shares_within_0.3_eV_of_the_valence_band_top_percent": {"Pa 5f": 99}, "shares_within_0.3_eV_of_the_conduction_band_bottom_percent": {"Pa 5f": 80, "Pa 6d": 9, "Se 4p": 5, "Sr 4d": 3, "the rest": 4}, "shares_of_the_highest_filled_state_percent": {"Pa 5f": 99, "Se 4p": 1}, "shares_of_the_lowest_empty_state_percent": {"Pa 5f": 78, "Pa 6d": 14, "Se 4p": 3, "Sr 4d": 1, "the rest": 4}}, "ground_state": {"method": "r²SCAN+rVV10", "program": "our DFT code", "energy_above_hull_meV_per_atom": 9, "magnetic_order": "antiferromagnetic"}, "notes_on_the_results": {"notes": ["Part of Pa 6d lies far down, among the s bands, which pull its lower mark down to −12.8 eV, and can pull its centre too, which comes out at −4.49 eV, so neither is given as a value.", "The highest energy at which K 3p holds most of the states is −13.94 eV, and the next band begins 0.45 eV above that.", "The remaining notes are on the crystal's structure and ground state.", "The ground state's moments on protactinium are the spins alone, without the orbital moments that spin–orbit coupling brings. The real moments on protactinium, and their order, may be quite different, or they may vanish."]}, "run_times": {"this_property": ["Our DFT code, r²SCAN+rVV10 single point with density of states, 2 runs (16 atoms, 4×4×4 k-mesh, 448-point k-mesh for the density of states, spin-polarised): 1.9 to 2.1 min each on 16 vCPUs (Intel Xeon).", "Of these, the runs added for the analysis of the shells (methods run: r²SCAN+rVV10) used 33 vCPU-minutes.", "Of these, the runs added for the analysis of the band edges (methods run: r²SCAN+rVV10) used 31 vCPU-minutes.", "A calculation may also rest on runs that weren't added for it."]}}